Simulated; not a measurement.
{"material": "amorphous SiO₂/largely crystalline HfO₂ with an oxide layer of 75% Ti and 25% Pr", "family": "dipole layers between amorphous silica and largely crystalline hafnia", "design": {"dopant": "Ti", "codopant": "Pr", "share": 25}, "added_cations_1e14_per_cm2": {"Pr": 1.81, "Ti": 5.44}, "method": "Learned potentials made this structure. NEP89 quenched the two films, and PET-MAD relaxed them, and then, with every mass set to 25 u, melted the middle of the stack at 5000 K, held it at 3200 K for 4.5 ps, cooled it to 1400 K in 9 ps and then to 100 K, and relaxed it. r²SCAN in our DFT code at 500 eV (PAW, Γ point, dipole correction) then relaxed it for up to 12 steps, towards 0.12 eV/Å. Atoms tagged 0 stayed where the potentials put them, and those tagged 2 moved as one body. The undoped stacks' and crystalline oxides' values were calculated beforehand in our DFT code, with the same PAW files. A threshold shift is the vacuum step of a blank, which is the same stack with a layer of HfO₂, less this stack's. The learned potential is poor for open 4f shells, so it melted La in place of Pr, and only the DFT relaxation tells the two apart. There Pr is trivalent, with its 4f electrons held in the core, so their levels are left out of the gap.", "check_against_measurements": "This method missed its check: for six elements, differences between mean shifts were 0.32 V off, where 0.25 was allowed and predicting no change gives 0.44. That supports a large change's direction, and not its size. The other quantities are unchecked. No measured shift was compared for Pr. Measured with Ti alone, in other stacks: about +0.25 V for 1 nm of its oxide (Maeng et al., Applied Physics Letters 96, 082905, 2010).", "limits": "There is no silicon channel, gate metal or fixed charge, and the layer was put at the interface by hand. The potentials have no explicit long-range electrostatics. PET-MAD's energies favour large dipoles more than r²SCAN's do, so it probably exaggerates differences between layers. The slab's free faces can set its gap. The melt's height is fixed by an assumed volume for each oxide, which the added thickness mostly repeats.", "note": "This is one small glass. Its step scatters from glass to glass by 0.6 to 1.2 V, depending on the layer, so only the mean of many is a prediction. A state's shares are as our DFT code divides it among the atoms, and another division would give other shares.", "caution": "Some of these results are doubtful; see the notes after them.", "zero_of_the_shifts": "The blank only adds HfO₂ to HfO₂, which should shift nothing, yet its vacuum step lies 0.26 ± 0.05 V from that of the stack with no layer, for an unknown cause. So the zero of these shifts is unsure by about that much, and those from the blank were mostly more negative than the measured ones. This layer's mean shift is negative from the blank and positive from the stack with no layer, so the calculation doesn't show which way it moves a threshold.", "threshold_shift_of_all_cells_V": {"mean": -0.144, "standard_error": 0.068, "cells": 127, "mean_from_the_stack_with_no_layer": 0.122}, "r2SCAN": {"vacuum_step_hafnia_less_silica_eV": -1.302, "slab_gap_eV": 3.184, "highest_filled_state_shares": {"O": 0.95, "Si": 0.02, "Hf": 0.01, "Ti": 0.0, "Pr": 0.01}, "lowest_empty_state_shares": {"O": 0.2, "Si": 0.0, "Hf": 0.04, "Ti": 0.76, "Pr": 0.0}, "threshold_shift_V": -0.317, "largest_force_left_eV_per_angstrom": 0.097, "dopants": {"Pr": {"effective_coordination_number": 5.76, "oxygen_bond_angstrom": 2.435, "share_of_its_oxygens_on_Si": 0.54, "share_of_its_oxygens_on_Hf": 0.46}, "Ti": {"effective_coordination_number": 4.43, "oxygen_bond_angstrom": 1.876, "share_of_its_oxygens_on_Si": 0.62, "share_of_its_oxygens_on_Hf": 0.35}}, "Si_O_Si_bridges": 37, "oxygens_on_one_Si": 22, "O_O_bonds": 0}, "structure_from_the_learned_potentials": {"cell_angstrom": [10.5, 10.5, 29.0], "elements": "O O O O O O Si Si O Si Si O Si Si O O O Si O O O O O Si O Si O O O O O O Si O O Si Si Si O Si O O O O Si O O O Si O O Si Si Si O Si O O O Si O Si O O O Si O O O Si O O O Hf O Hf O O Hf O O O O O Hf Hf O O O O O O Hf O Hf O O O O Hf O O O O O O Hf Hf Hf Hf O O Hf O O O Hf Hf O O O Hf O O O Hf Hf Hf O Hf O O O Hf Hf O O Hf O O O O O Hf O O O O Ti Ti O Ti O Pr O O O Ti Pr Ti Ti O O O O O O", "tags": "01001011010111000000111110000110010111011001010100001110001000111111111121122112221212221211211211112221111212112222212221212222212112111211211111111111111111111111111", "positions_angstrom": [[6.141, 8.973, 7.35], [10.389, 2.746, 11.555], [9.391, 1.949, 9.11], [10.166, 5.298, 6.304], [0.777, 7.822, 10.011], [6.963, 2.756, 8.463], [8.328, 3.23, 9.288], [0.009, 1.151, 11.874], [1.742, 6.793, 5.532], [4.596, 8.605, 10.436], [8.683, 5.002, 6.91], [9.242, 0.398, 11.176], [8.138, 3.684, 12.493], [3.57, 9.464, 13.268], [5.403, 3.307, 6.505], [3.148, 7.397, 7.709], [1.824, 9.548, 8.033], [3.17, 6.574, 6.304], [3.683, 3.306, 8.483], [4.172, 9.455, 9.1], [6.207, 8.701, 10.733], [6.756, 4.384, 13.028], [9.338, 4.612, 13.188], [3.587, 3.393, 10.108], [4.292, 7.015, 10.225], [0.199, 6.823, 6.055], [8.494, 9.266, 6.626], [4.538, 7.1, 5.576], [6.724, 8.22, 5.055], [3.746, 1.992, 10.916], [7.937, 4.399, 15.69], [7.877, 6.436, 6.689], [0.592, 8.653, 8.62], [2.141, 4.014, 10.48], [10.077, 9.801, 9.104], [9.055, 0.414, 9.552], [10.256, 7.18, 11.101], [7.169, 7.464, 11.215], [7.638, 0.006, 8.864], [7.568, 5.906, 16.194], [4.923, 9.179, 14.071], [3.407, 5.007, 6.556], [8.854, 4.558, 8.484], [1.557, 5.256, 13.534], [5.357, 8.448, 5.993], [6.878, 2.577, 20.052], [4.016, 9.436, 6.335], [3.432, 0.644, 13.28], [8.147, 7.855, 5.844], [7.968, 3.675, 6.225], [6.979, 1.038, 6.517], [7.304, 10.127, 7.338], [2.727, 1.53, 12.098], [5.253, 5.743, 9.939], [6.826, 7.147, 12.771], [4.506, 4.257, 7.472], [0.11, 7.644, 7.456], [5.345, 5.358, 8.385], [8.721, 7.671, 10.805], [3.329, 9.028, 7.784], [9.567, 7.525, 5.076], [6.842, 2.643, 6.853], [8.014, 3.568, 10.846], [10.485, 0.869, 13.467], [3.705, 9.086, 11.691], [8.62, 8.728, 15.82], [4.707, 4.419, 10.68], [2.103, 2.789, 12.928], [6.737, 6.126, 10.399], [2.913, 5.317, 14.6], [10.437, 7.552, 12.69], [1.5, 0.703, 11.385], [10.356, 3.606, 23.943], [3.41, 9.321, 18.513], [10.018, 5.364, 19.898], [10.354, 10.296, 22.418], [5.105, 9.178, 22.13], [6.858, 5.283, 20.297], [5.12, 6.745, 19.838], [5.104, 6.456, 21.931], [5.105, 3.926, 22.121], [6.853, 3.607, 23.94], [2.939, 6.615, 15.565], [8.604, 9.181, 22.125], [5.14, 1.449, 19.792], [6.855, 5.045, 22.411], [10.357, 6.412, 23.883], [10.352, 1.163, 23.895], [5.21, 0.143, 18.227], [1.604, 9.176, 22.126], [5.113, 2.872, 18.21], [3.335, 5.295, 20.295], [1.604, 7.704, 23.515], [3.411, 0.079, 20.216], [3.408, 4.052, 18.642], [8.606, 3.931, 22.129], [8.657, 0.128, 18.422], [6.959, 7.75, 20.172], [3.308, 7.822, 19.992], [6.954, 9.219, 18.723], [5.112, 1.205, 21.934], [8.605, 6.458, 21.928], [3.352, 8.852, 23.945], [6.842, 0.062, 20.295], [10.411, 7.849, 20.13], [10.112, 9.074, 16.45], [1.803, 8.182, 15.806], [1.605, 2.457, 23.52], [6.685, 4.137, 18.696], [5.104, 7.705, 23.518], [9.801, 1.468, 15.716], [8.486, 3.052, 18.155], [10.357, 5.043, 22.412], [3.355, 6.409, 23.887], [1.609, 6.453, 21.929], [10.353, 8.853, 23.942], [3.355, 10.29, 22.417], [10.367, 9.327, 18.598], [6.854, 6.413, 23.886], [6.855, 8.854, 23.944], [8.606, 1.211, 21.934], [1.657, 1.421, 19.801], [1.607, 3.924, 22.125], [10.378, 3.732, 16.424], [3.356, 3.604, 23.942], [3.356, 5.042, 22.412], [8.604, 7.708, 23.513], [5.106, 2.459, 23.516], [3.357, 1.162, 23.886], [8.639, 1.491, 19.849], [1.601, 1.204, 21.937], [6.117, 6.114, 15.493], [8.696, 8.048, 18.494], [6.855, 10.296, 22.419], [0.142, 3.993, 18.359], [10.381, 0.094, 20.307], [3.301, 9.492, 16.507], [8.605, 2.458, 23.52], [7.367, 1.607, 15.591], [1.573, 0.068, 18.348], [6.859, 1.164, 23.894], [1.804, 2.757, 18.096], [3.39, 2.606, 20.071], [1.623, 6.736, 19.77], [2.239, 8.92, 14.009], [1.596, 8.053, 18.081], [5.015, 5.356, 18.371], [8.162, 2.181, 13.124], [0.987, 4.156, 11.834], [8.765, 0.885, 14.293], [7.71, 5.753, 17.813], [8.61, 2.827, 16.296], [8.466, 7.109, 15.546], [1.496, 2.227, 15.316], [0.398, 6.743, 15.336], [4.157, 5.48, 13.556], [8.367, 9.602, 14.453], [5.926, 5.826, 13.692], [5.504, 10.447, 15.751], [8.692, 6.832, 19.89], [10.377, 6.129, 13.815], [1.702, 5.294, 18.346], [10.413, 2.585, 19.837], [5.188, 8.178, 18.39], [2.894, 3.982, 15.515], [0.076, 5.588, 11.098], [7.252, 9.148, 16.652]]}, "structure_after_r2SCAN": {"cell_angstrom": [10.5, 10.5, 29.0], "elements": "O O O O O O Si Si O Si Si O Si Si O O O Si O O O O O Si O Si O O O O O O Si O O Si Si Si O Si O O O O Si O O O Si O O Si Si Si O Si O O O Si O Si O O O Si O O O Si O O O Hf O Hf O O Hf O O O O O Hf Hf O O O O O O Hf O Hf O O O O Hf O O O O O O Hf Hf Hf Hf O O Hf O O O Hf Hf O O O Hf O O O Hf Hf Hf O Hf O O O Hf Hf O O Hf O O O O O Hf O O O O Ti Ti O Ti O Pr O O O Ti Pr Ti Ti O O O O O O", "tags": "01001011010111000000111110000110010111011001010100001110001000111111111121122112221212221211211211112221111212112222212221212222212112111211211111111111111111111111111", "positions_angstrom": [[6.141, 8.973, 7.35], [10.426, 2.826, 11.609], [9.391, 1.949, 9.11], [10.166, 5.298, 6.304], [0.761, 7.818, 10.024], [6.963, 2.756, 8.463], [8.323, 3.232, 9.28], [0.018, 1.217, 11.892], [1.742, 6.793, 5.532], [4.598, 8.588, 10.404], [8.683, 5.002, 6.91], [9.268, 0.45, 11.18], [7.904, 3.788, 12.452], [3.421, 9.379, 13.136], [5.403, 3.307, 6.505], [3.148, 7.397, 7.709], [1.824, 9.548, 8.033], [3.17, 6.574, 6.304], [3.683, 3.306, 8.483], [4.172, 9.455, 9.1], [6.202, 8.721, 10.697], [6.479, 4.428, 12.943], [9.017, 4.729, 13.204], [3.626, 3.388, 10.106], [4.317, 6.988, 10.237], [0.199, 6.823, 6.055], [8.494, 9.266, 6.626], [4.538, 7.1, 5.576], [6.724, 8.22, 5.055], [3.77, 1.984, 10.907], [7.273, 4.487, 15.701], [7.877, 6.436, 6.689], [0.592, 8.653, 8.62], [2.194, 4.043, 10.48], [10.077, 9.801, 9.104], [9.058, 0.416, 9.554], [10.254, 7.197, 11.146], [7.158, 7.482, 11.183], [7.638, 0.006, 8.864], [7.246, 6.094, 16.034], [4.684, 8.899, 13.976], [3.407, 5.007, 6.556], [8.854, 4.558, 8.484], [1.318, 5.077, 13.762], [5.357, 8.448, 5.993], [6.491, 2.783, 19.699], [4.016, 9.436, 6.335], [3.533, 0.581, 13.222], [8.147, 7.855, 5.844], [7.968, 3.675, 6.225], [6.979, 1.038, 6.517], [7.304, 10.127, 7.338], [2.784, 1.534, 12.12], [5.288, 5.731, 9.933], [6.725, 7.152, 12.708], [4.506, 4.257, 7.472], [0.11, 7.644, 7.456], [5.345, 5.358, 8.385], [8.724, 7.686, 10.832], [3.329, 9.028, 7.784], [9.567, 7.525, 5.076], [6.842, 2.643, 6.853], [7.963, 3.606, 10.816], [10.415, 0.998, 13.492], [3.605, 9.072, 11.565], [8.312, 8.81, 15.493], [4.758, 4.4, 10.674], [2.206, 2.814, 12.946], [6.777, 6.146, 10.342], [2.738, 5.465, 14.69], [10.378, 7.541, 12.749], [1.511, 0.746, 11.446], [9.987, 3.827, 23.561], [3.07, 9.536, 18.195], [9.677, 5.556, 19.618], [9.985, 10.518, 22.035], [4.736, 9.399, 21.748], [6.431, 5.466, 19.93], [4.744, 6.914, 19.455], [4.735, 6.677, 21.549], [4.736, 4.148, 21.739], [6.483, 3.828, 23.558], [2.706, 6.868, 15.452], [8.235, 9.403, 21.742], [4.761, 1.674, 19.395], [6.485, 5.266, 22.029], [9.988, 6.634, 23.5], [9.983, 1.384, 23.512], [4.88, 0.336, 17.845], [1.234, 9.398, 21.744], [4.79, 3.059, 17.803], [3.0, 5.518, 19.857], [1.234, 7.925, 23.132], [3.059, 0.312, 19.849], [3.05, 4.283, 18.053], [8.236, 4.152, 21.746], [8.295, 0.322, 18.051], [6.615, 7.939, 19.789], [2.961, 8.047, 19.659], [6.599, 9.415, 18.362], [4.743, 1.426, 21.551], [8.235, 6.68, 21.546], [2.982, 9.074, 23.562], [6.483, 0.268, 19.916], [10.06, 8.041, 19.751], [9.795, 9.219, 16.103], [1.476, 8.397, 15.557], [1.235, 2.678, 23.137], [6.334, 4.304, 18.331], [4.735, 7.927, 23.135], [9.505, 1.62, 15.647], [8.143, 3.194, 17.881], [9.987, 5.264, 22.029], [2.986, 6.631, 23.504], [1.24, 6.675, 21.546], [9.984, 9.075, 23.559], [2.985, 10.512, 22.034], [10.022, 9.53, 18.268], [6.484, 6.634, 23.503], [6.486, 9.076, 23.561], [8.236, 1.432, 21.551], [1.282, 1.665, 19.413], [1.237, 4.145, 21.742], [9.864, 4.064, 16.065], [2.986, 3.825, 23.559], [2.986, 5.264, 22.029], [8.234, 7.93, 23.131], [4.737, 2.68, 23.133], [2.988, 1.383, 23.504], [8.268, 1.678, 19.486], [1.231, 1.425, 21.554], [5.814, 6.411, 15.348], [8.354, 8.28, 18.13], [6.486, 10.518, 22.036], [-0.291, 4.235, 18.048], [10.0, 0.303, 19.936], [2.936, 9.756, 16.185], [8.236, 2.68, 23.138], [7.068, 1.618, 15.355], [1.211, 0.281, 18.001], [6.49, 1.385, 23.511], [1.312, 2.96, 17.651], [2.997, 2.83, 19.54], [1.293, 6.935, 19.414], [1.975, 8.997, 13.72], [1.281, 8.282, 17.76], [4.702, 5.558, 17.949], [8.041, 2.278, 13.054], [1.079, 4.182, 11.854], [8.607, 0.943, 14.168], [7.53, 5.989, 17.647], [8.179, 2.919, 16.041], [8.238, 7.159, 15.272], [1.059, 2.662, 15.179], [0.178, 6.807, 15.357], [3.881, 5.52, 13.531], [8.149, 9.665, 14.103], [5.668, 5.925, 13.592], [5.145, 10.544, 15.408], [8.319, 7.025, 19.49], [10.132, 6.132, 13.879], [1.287, 5.498, 17.992], [10.046, 2.806, 19.514], [4.831, 8.373, 18.033], [2.816, 4.261, 15.798], [0.107, 5.607, 11.209], [6.931, 9.24, 16.276]]}, "notes_on_the_results": {"known_limit": "Where our DFT code holds a lanthanide's 4f shell in the core, it uses pslibrary's PAW files with an added f projector. That projector was set by agreement with VASP, so a repeat in VASP isn't wholly independent. "}, "run_times": ["melt and quench of 2 cells with the learned potential PET-MAD, 64 runs (167 atoms): 2,218 to 6,392 s each on 4 vCPUs (AMD EPYC, Intel Xeon).", "r²SCAN relaxation in our DFT code, 128 runs (167 atoms): 130 to 1,013 s each on 16 vCPUs (AMD EPYC, Intel Xeon).", "HSE06 single point in our DFT code, 4 runs (167 atoms): 500 to 757 s each on 16 vCPUs (AMD EPYC)."]}